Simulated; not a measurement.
{"title": "Diffusion of Be through Ta₂C, by Ta vacancies", "series": ["Be in conducting carbides, on a metal's site", "Guests in Ta₂C, on the Ta site"], "method": "Plane-wave PAW DFT in our DFT code, in a neutral periodic cell of the ideal crystal, of fixed size, at 0 K, with no zero-point energy or spin–orbit coupling. The learned potential PET-OMat-S 1.0 proposed starting structures, and gives none of the values. r²SCAN relaxed them with quicker settings: a 2×2×2 k-mesh, a smearing of 0.2 eV, coarser grids, larger cores for a host's late metals, and plane waves that fade out around 390 eV. r²SCAN's energies are single points at those structures, on a 6×6×6 mesh (interpolated from a coarser one) with that cutoff at 390 eV and a search for lower electronic and magnetic states, and are extrapolated from a smearing of 0.1 eV to none. PBEsol, RPBE and optB86b-vdW gave single points on the coarse mesh, with spin only where r²SCAN has moments and with those structures stretched to each one's own lattice, and take r²SCAN's correction for the mesh. Tantalum has 13 valence electrons.", "search": "The potential found 20 forms and tried 82 paths between them. r²SCAN then made 15 relaxations, screened the saddles that could matter by single points, and made 8 climbing-image elastic bands, from bent starts. No saddle's vibrations were calculated. The search allows one vacancy, within 5.5 Å of the guest, and at most one host atom on a wrong site, so it leaves out clusters of vacancies. This is diffusion through the perfect lattice, while in a real film grain boundaries are often much faster.", "definitions": "The migration barrier is the highest saddle of the lowest path found on which the guest can travel without end, over the defect's lowest form. The pair has to travel as a whole, so the vacancy must also get round the guest, or leave it and come back. A binding energy is positive where the two attract. The activation energies are the highest saddle over the lone guest on its site, with and without the cost of making the vacancy, and hold at low temperature while few guests are paired. But where a vacancy costs less than the binding energy, most guests on these sites are paired in equilibrium, so the one with equilibrium vacancies counts from the pair, and equals the migration barrier. Clusters aren't allowed for. A guest that prefers another sort of site has to pay that difference too. A removed host atom goes to a reservoir at either of two limits. Each is where the host meets that pure element (body-centred cubic Ta; diamond) or, if that comes first, where the other element's vacancies cost nothing. Each method has its own limits, which are named as in r²SCAN. These are outer bounds, which ignore antisites, the host's other compounds and any that the guest would form. A relaxation volume is by how much the defect would swell the crystal at a fixed shape (which the bulk modulus also assumes), and directions are on the conventional cell's three axes.", "known_errors": "Against measurements, the main method's activation energies with equilibrium vacancies, taken at a pure element's chemical potential or midway between the two and not at these records' narrower limits, were 51% off on average (2.25 eV, and at worst 101% too high, for Mo in MoSi₂) for 10 cases in TiC, ZrC, NbC, NiAl, MoSi₂, TiSi₂, CoSi₂ and TiN, and 9 were too high. That misses our mark for the values. The other functionals erred alike. The cell's size and the search's limits explain a part. The rest, which wasn't tested, is probably that real samples are off stoichiometry, and diffuse by clusters of defects or along boundaries. So diffusion in a real film may be many decades faster. The barrier wasn't checked apart from the other terms. In tests, a final mesh 1.6 times as dense moved 9 barriers by 0.01 eV on average (0.4% of their size, and 0.03 eV at most), and 21 vacancies' formation energies by 0.03 eV on average (1.4% of their size, and 0.13 eV at most). Cells of twice the size moved 14 barriers by 0.09 eV on average (3.0% of their size, and 0.39 eV at most), and 12 vacancies' formation energies by 0.07 eV on average (2.3% of their size, and 0.29 eV at most). VASP in our DFT code's place moved 7 barriers by 0.01 eV on average (0.3% of their size, and 0.02 eV at most), and 4 vacancies' formation energies by 0.01 eV on average (0.3% of their size, and 0.02 eV at most). The search can miss a lower path or form. Of 53 routes that a test searched again, twice as hard and with other potentials, 4 ended with a saddle or a resting form over 0.1 eV lower, and 2 with one that much higher, by up to 23% of the barrier. Binding energies are less sure in proportion. The denser mesh moved 7 of them by 0.03 eV on average (9% of their size, and 0.06 eV at most), and the larger cells moved 10 by 0.04 eV (10%, and 0.14 eV at most).", "host": {"name": "Ta₂C", "structure": "anti-CdI₂ type", "space_group": "P-3m1 (164)", "r²SCAN lattice constants, Å": [3.11, 3.11, 4.942], "r²SCAN bulk modulus, GPa": 270, "supercell": "108 sites, at least 11.85 Å from their images", "formation energy, eV per atom": {"r²SCAN": -0.73, "PBEsol": -0.67, "RPBE": -0.66, "optB86b-vdW": -0.66}, "r²SCAN mean Bader charges, e": {"Ta": 1.0, "C": -2.01}, "r²SCAN chemical potentials, in eV from the pure elements'": {"Ta-rich": {"Ta": 0.0, "C": -2.19}, "C-rich": {"Ta": -1.1, "C": 0.0}}}, "values": {"migration barrier, eV": {"r²SCAN": 3.39, "PBEsol": 3.38, "RPBE": 3.24, "optB86b-vdW": 3.21}, "vacancy's formation energy, eV": {"against pure Ta": {"r²SCAN": 5.46, "PBEsol": 5.68, "RPBE": 5.16, "optB86b-vdW": 5.49}, "Ta-rich": {"r²SCAN": 5.46, "PBEsol": 5.68, "RPBE": 5.16, "optB86b-vdW": 5.49}, "C-rich": {"r²SCAN": 4.36, "PBEsol": 4.68, "RPBE": 4.17, "optB86b-vdW": 4.5}}, "activation energy with equilibrium vacancies, eV": {"Ta-rich": {"r²SCAN": 7.88, "PBEsol": 8.03, "RPBE": 7.39, "optB86b-vdW": 7.73}, "C-rich": {"r²SCAN": 6.78, "PBEsol": 7.03, "RPBE": 6.4, "optB86b-vdW": 6.74}}, "binding energy of the lowest pair, eV": {"r²SCAN": 0.97, "PBEsol": 1.03, "RPBE": 1.01, "optB86b-vdW": 0.97}, "activation energy at a fixed concentration of vacancies, eV": {"r²SCAN": 2.42, "PBEsol": 2.35, "RPBE": 2.24, "optB86b-vdW": 2.24}, "r²SCAN binding energy of a pair 4.94 Å apart, partly with the quicker settings, eV": -0.03, "the path's highest hop that moves the guest": {"in which": "the guest moves 3.81 Å", "its top over the lowest pair, eV": {"r²SCAN": 1.34, "PBEsol": 1.54, "RPBE": 1.34, "optB86b-vdW": 1.37}}, "directions": "That barrier is for travel within the (0 0 1) plane or any equivalent. A vacancy that goes further than 5.5 Å from the guest wasn't tried, and might open more directions at that barrier.", "migration barrier in all three dimensions (an upper bound), eV": {"r²SCAN": 5.26, "PBEsol": 5.1, "RPBE": 4.98, "optB86b-vdW": 4.95}, "agreement": "r²SCAN, PBEsol, RPBE and optB86b-vdW put the migration barrier from 3.21 to 3.39 eV, a spread of 5% of r²SCAN's value."}, "rates": {"about": "Each is log₁₀ of a rate in s⁻¹, as ν exp(−E/kT) with that functional's energy. ν is 3 THz, the frequency in a sine-shaped well of the limiting hop's r²SCAN height, length and mass. That leaves out the entropy and the number of equivalent hops, which can add two or more decades, and an error of 0.1 eV is 0.75 decades at 400 °C.", "one pair's passages over the highest saddle": {"100 °C": {"r²SCAN": -33.3, "PBEsol": -33.2, "RPBE": -31.3, "optB86b-vdW": -30.9}, "400 °C": {"r²SCAN": -12.9, "PBEsol": -12.8, "RPBE": -11.8, "optB86b-vdW": -11.6}, "800 °C": {"r²SCAN": -3.5, "PBEsol": -3.4, "RPBE": -2.7, "optB86b-vdW": -2.6}}}, "the lowest form, in r²SCAN": {"form": "The guest is on a site of Ta, 0.4 Å from its centre. Empty site: Ta (3.4 Å from the guest).", "guest's nearest atoms' distances, Å": {"C": [1.87, 2.04, 2.04]}, "guest's moment, μB": 0.0, "relaxation volume, Å³": -5.2, "atoms around the guest (x y z from it, Å)": "C -1.43 -0.82 0.90; C 1.67 -0.80 0.85; C 0.14 1.85 0.85; Ta 0.13 -1.70 2.13; Ta -1.41 0.97 2.13; Ta 1.66 0.96 2.10; Ta -1.40 -2.57 -0.37; Ta -2.93 0.07 -0.37; Ta 1.66 -2.56 -0.38; Ta -1.39 2.72 -0.38; Ta 3.26 0.02 -0.36; Ta 1.65 2.82 -0.36; Ta 0.18 -1.75 -2.83; Ta -1.43 1.03 -2.83"}, "the highest saddle, in r²SCAN": {"on a hop in which": "an atom of Ta moves 3.12 Å", "that atom's nearest atoms' distances, Å": {"C": [2.07], "Be": [2.67]}, "guest's nearest atoms' distances, Å": {"C": [1.93, 1.93, 1.94]}, "guest's Bader charge, e": 1.45, "guest's Bader volume, Å³": 3.3, "guest's moment, μB": 0.0, "relaxation volume, Å³": -5.5, "atoms around the guest (x y z from it, Å)": "C -1.54 -0.89 0.73; C 0.00 1.78 0.73; C 1.54 -0.89 0.77; Ta -1.55 0.89 1.98; Ta 0.00 -1.79 1.98; Ta 1.55 0.89 1.98; Ta 0.72 -0.42 -2.54; Ta -1.50 -2.61 -0.56; Ta 1.51 2.61 -0.56; Ta 1.52 -2.62 -0.54; Ta 3.03 0.00 -0.54; Ta -3.04 0.00 -0.54; Ta -1.52 2.64 -0.54"}, "path": {"about": "Energies here are r²SCAN's with the quicker settings, over form A, which is the lowest with the final ones. These hops can be repeated without end, and each round advances the guest by 1.56 Å along [1 0 0] on average.", "forms": {"A": {"energy, eV": 0.0, "form": "The guest is on a site of Ta, 0.4 Å from its centre. Empty site: Ta (3.4 Å from the guest)."}}, "hops": [{"from": "A", "to": "A", "in which": "an atom of Ta moves 3.12 Å", "top, eV": 3.37}, {"from": "A", "to": "A", "in which": "the guest moves 3.81 Å", "top, eV": 1.31}]}, "run_times": ["r²SCAN relaxation of the perfect supercell, in our DFT code (108 atoms): 64 s on 16 vCPUs (AMD EPYC).", "r²SCAN single points at the full cutoff, on the fine mesh with a search for lower electronic states, and on the coarse mesh, in our DFT code, 2 runs (107 to 108 atoms): 641 to 657 s each on 16 vCPUs (AMD EPYC).", "single points in PBEsol, RPBE, optB86b-vdW, in our DFT code, 2 runs (107 to 108 atoms): 102 to 114 s each on 8 vCPUs (AMD EPYC).", "relaxations of a reference crystal or molecule in each functional, in our DFT code, 8 runs (1 to 8 atoms): 4 to 23 s each on 8 vCPUs (AMD EPYC).", "a search for forms and paths with the learned potential PET-OMat-S 1.0, which only proposes structures (107 atoms): 612 s on 8 vCPUs (Intel Xeon).", "a stretch of the search for the lowest path, which is many r²SCAN relaxations and elastic bands, in our DFT code (107 atoms): 234 s on one H100.", "r²SCAN single points at the full cutoff, on the fine mesh with a search for lower electronic states, and on the coarse mesh, in our DFT code, 6 runs (107 to 108 atoms): 27 to 41 s each on one H100.", "single points in PBEsol, RPBE, optB86b-vdW, in our DFT code, 2 runs (107 to 108 atoms): 10 to 36 s each on one H100.", "a search for single sites' forms with the learned potential PET-OMat-S 1.0, which only proposes structures, 2 runs (107 to 108 atoms): 75 to 214 s each on 4 vCPUs (AMD EPYC, Intel Xeon).", "r²SCAN relaxations of one site, in our DFT code, 2 runs (107 to 108 atoms): 121 to 220 s each on 8 vCPUs (AMD EPYC, AMD EPYC 9755)."]}